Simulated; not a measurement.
{"formula": "WB", "space_group": "I4_1/amd", "property": "the elastic constants, and the bulk, shear and Young's moduli, in a hybrid", "method": {"name": "small strains in a hybrid, starting from the crystal as relaxed in HSEsol", "program": "dft", "run_in": "HSEsol", "as_run": ["The DFT code strained the relaxed crystal in HSEsol. Its stresses are corrected for a coarse k-mesh by runs of r²SCAN. r²SCAN has next to no gap there, so a second coarse mesh checks that correction."], "in_general": "The crystal is strained slightly along each independent direction, in the hybrid that relaxed it and its own magnetic order. Each cell's atoms are relaxed on a coarse k-mesh, and r²SCAN's change of stress on a fine one corrects for that, except in a magnetic or correlated insulator, or where a strain nearly closes r²SCAN's gap. The moduli are Hill's means at 0 K. The DFT code relaxes the crystal and each strained cell's atoms, and gives the stresses. Our own scripts combine them and fit the constants.", "caveats": ["Those differ slightly, which adds to the error of any difference between the runs, and can by itself fail a check."]}, "values": {"bulk_modulus_in_GPa": 385, "shear_modulus_in_GPa": 241, "Young's_modulus_in_GPa": 597}, "structure": {"origin_choice": 2, "cell": {"a": 3.107, "c": 16.794}, "sites": [["W", "8e", 0, 0.25, 0.0718], ["B", "8e", 0, 0.25, 0.2186]], "relaxed_in": "HSEsol", "starting_structure": "a measured one from the Crystallography Open Database"}, "notes_on_the_results": {"notes": ["The DFT code strained the relaxed crystal in HSEsol. Its stresses are corrected for a coarse k-mesh by runs of r²SCAN. r²SCAN has next to no gap there, so a second coarse mesh checks that correction.", "Elastic constants in GPa (atoms relaxed under strains of about 2%, x along a and y in the plane of a and b): C₁₁ = 645, C₁₂ = 252, C₁₃ = 251, C₃₃ = 666, C₄₄ = 262, C₆₆ = 293.", "A polycrystal, by Hill's mean: bulk modulus 385 GPa, shear modulus 241 GPa, Young's modulus 597 GPa, Poisson's ratio 0.24.", "With 243 k-points on the coarse mesh in place of 144, the bulk and shear moduli are 385 and 240 GPa, and single strains' stiffnesses move by up to 2%.", "Held at HSEsol's lattice and not its own, and with its atoms relaxed, r²SCAN gives a bulk modulus of 393 GPa and a shear modulus of 236 GPa."], "on_the_method": {"caveats": ["With 243 k-points on the coarse mesh in place of 144, the bulk and shear moduli are 385 and 240 GPa, and single strains' stiffnesses move by up to 2%."]}}, "run_times": {"this_calculation": ["r²SCAN relaxation in a fixed cell for the elastic constants, 5 runs (8 atoms, 22×22×22 k-mesh): from 59 s to 2.8 min (both of those: 5 steps) on 16 vCPUs (AMD EPYC), summing to 9.2 min.", "HSEsol relaxation in a fixed cell for the elastic constants, 4 runs (8 atoms, 144 k-points): from 2.1 min to 65 min (both of those: 4 steps) on 16 vCPUs, summing to 3.0 h.", "r²SCAN single point for the elastic constants, 8 runs (8 atoms): from 6 s (144 k-points) to 8 s (243 k-points) on 4 vCPUs (Intel Xeon), summing to 57 s.", "r²SCAN single point for the elastic constants, 4 runs (8 atoms, 22×22×22 k-mesh): 22 to 39 s each on 16 vCPUs (AMD EPYC), summing to 1.9 min.", "HSEsol single point for the elastic constants, 4 runs (8 atoms, 243 k-points): 31 s to 2.3 min each on 16 vCPUs, summing to 4.3 min.", "Together these used 52 vCPU-hours."]}}